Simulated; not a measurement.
{"formula": "GaSb", "space_group": "F-43m", "property": "phonon-limited carrier mobility", "of": {"carriers": "holes"}, "method": {"name": "An attempt at the Boltzmann equation with all phonons and electron–phonon matrix elements in PBEsol at the structure given", "program": "ABINIT 10.8.3"}, "notes": ["The remaining notes are on the crystal's structure and ground state.", "Without spin–orbit coupling, a narrow gap in r²SCAN+rVV10 of a compound of Sb, Te, Hg or Tl can be too wide as well as too narrow.", "With spin–orbit coupling a gap in r²SCAN+rVV10 is usually too narrow, so it needn't be nearer the real one than the gap without."], "caution": "Some of these results are doubtful; see the notes after them.", "structure": {"cell": {"a": 6.104}, "sites": [["Ga", "4a", 0, 0, 0], ["Sb", "4c", 0.25, 0.25, 0.25]], "relaxed_in": "r²SCAN+rVV10", "starting_structure": "a calculated one from the Materials Project"}, "values": {"drift_mobility_300K_cm2_per_V_s": null}, "measured": ["The measured hole mass is 0.28 mₑ, of the heavy holes (quoted by Buckeridge et al., arXiv:1907.13063, 2019).", "The measured static permittivity is 15.69 (quoted by Young and Frederikse, Journal of Physical and Chemical Reference Data, 1973).", "The measured electronic permittivity is 14.44, at 300 K (quoted by Skelton et al., arXiv:2005.00277, 2020).", "The measured hole mobility is 1000 cm²/(V s) (quoted on the web site oreilly.com).", "A static permittivity can change greatly with temperature where a phonon is soft.", "Defects scatter too, so a real sample's value tends to lie below a perfect crystal's."], "ground_state": {"method": "r²SCAN+rVV10", "program": "our DFT code", "energy_above_hull_meV_per_atom": 0, "magnetic_order": "none"}, "notes_on_the_results": {"notes": ["No value is given, since we calculate the scattering in PBEsol, in which this crystal's valence and conduction bands overlap or lie under 0.1 eV apart, or else meet once spin–orbit coupling is added."], "on_the_method": {"known_error": "It leaves out defects, dopants, polarons and two-phonon scattering, and our tests, in which ten mobilities came out 0.7 to 3.2 times those measured, had no run that failed a check, as this one did."}}, "run_times": {"this_property": ["ABINIT, PBEsol search for band valleys with its ground state (2 atoms): 32 s on 32 vCPUs (AMD EPYC)."]}}